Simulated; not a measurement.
{"formula": "La3Co2B2N3", "space_group": "I4/mmm", "property": "orbital make-up of the electronic states", "method": {"name": "r²SCAN, with Löwdin's projections of the states", "program": "our DFT code", "known_error": "In our tests on 61 crystals, our DFT code and VASP agreed within 0.05 eV on a centre and 1 point on a share nine times in ten, but another choice of orbitals often changes a share by 10 to 60% of itself, and typically moves a centre by 0.1 eV, or by 0.3 for an early metal's d and 0.7 for a metal's p."}, "notes": ["Our DFT code projects the states on free atoms' orbitals, made orthogonal by Löwdin's method, and our own script averages over energy, so counts and shares are approximate.", "A shell's centre is the mean energy of the middle 80% of its filled states, over all its element's atoms, and its marks are the means around their 10% and 90% points. Its count includes its share of the bonds, so a formally empty shell has one too.", "What a shell has below the lowest energy that is counted, as in the 2s bands of N, O and F, is left out, so its count can be short.", "Energies are from the Fermi level, and states are counted down to −12 eV. A shell may have gaps between its marks, so its centre is a mean and needn't be a level. Weight in a distant band can pull a mark far out, and the centre too.", "Densities of states are of both spins, and are converged to about 5%, except beside narrow peaks and in dips. Those at the Fermi level are averaged over about 0.1 eV, so beside a steep edge they take in its tail.", "The rest of the states lies in shells that aren't named, such as most elements' outer s, or in no orbital, as between the atoms. Most metals' empty p shells aren't projected on, so their neighbours' counts and shares take in part of that weight.", "The d shell of La is wide enough to take in part of the neighbours' states, so its weight in the filled states and at the Fermi level can be too high.", "The f shell of La is empty in the free atom, so its count is mixed in from other states, and its weight in the filled states and at the Fermi level depends much on the projection.", "The remaining notes are on the crystal's structure and ground state.", "r²SCAN puts the magnetic metals Cr, Fe and Co too low in energy beside many of their compounds, so this crystal's energy above the hull may be too high."], "structure": {"cell": {"a": 3.725, "c": 20.061}, "sites": [["La", "2a", 0, 0, 0], ["La", "4e", 0, 0, 0.3674], ["Co", "4d", 0, 0.5, 0.25], ["B", "4e", 0, 0, 0.2011], ["N", "2b", 0, 0, 0.5], ["N", "4e", 0, 0, 0.1271]], "relaxed_in": "r²SCAN", "starting_structure": "a calculated one from the Alexandria database"}, "values": {"filled_shells": {"La 5d": {"electrons_per_atom": 1.6, "centre_eV": -2.71, "lower_mark_eV": -5.8, "upper_mark_eV": -0.9}, "La 4f": {"electrons_per_atom": 0.2, "centre_eV": -2.07, "lower_mark_eV": -5.0, "upper_mark_eV": -0.8}, "Co 3d": {"electrons_per_atom": 7.9, "centre_eV": -1.42, "lower_mark_eV": -3.6, "upper_mark_eV": -0.5}, "B 2p": {"electrons_per_atom": 2.2, "centre_eV": -3.84, "lower_mark_eV": -5.7, "upper_mark_eV": -1.1}, "N 2p": {"electrons_per_atom": 3.9, "centre_eV": -2.91, "lower_mark_eV": -5.4, "upper_mark_eV": -1.2}}, "states_at_the_fermi_level_per_eV_per_atom": 0.23, "mean_states_per_eV_per_atom_in_ranges_from_the_fermi_level": {"−1.5 to 0 eV": 0.95, "−0.3 to 0 eV": 0.27, "0 to 0.3 eV": 0.16, "0 to 1.5 eV": 0.3}, "shares_at_the_fermi_level_percent": {"Co 3d": 37, "La 5d": 28, "B 2p": 20, "N 2p": 7, "La 4f": 4, "the rest": 5}, "states_at_the_fermi_level_per_eV_per_atom_of_its_element": {"La 5d": 0.21, "La 4f": 0.028, "Co 3d": 0.42, "B 2p": 0.22, "N 2p": 0.051}}, "ground_state": {"method": "r²SCAN", "program": "our DFT code", "energy_above_hull_meV_per_atom": 23, "magnetic_order": "none"}, "notes_on_the_results": {"notes": ["Within 1.5 eV of the Fermi level the density of states, per eV and atom and averaged over about 0.1 eV, is highest (1.72) at −0.95 eV. It stays above half of that from −2.43 to −0.68 eV, which reaches beyond those 1.5 eV. Within 1.5 eV of the Fermi level it is lowest (0.12) at +0.25 eV."]}, "run_times": {"this_property": ["Our DFT code, r²SCAN single point with density of states (10 atoms, 10×10×10 k-mesh, 18×18×18 k-mesh for the density of states): 31 s on 16 vCPUs (AMD EPYC)."]}}